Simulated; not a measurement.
{"formula": "Mg5Zn24", "space_group": "I-43m", "property": "electric field gradients and quadrupole couplings", "method": {"name": "r²SCAN", "program": "dft", "known_error": "In our tests on 74 crystals, 83 quadrupole couplings of various elements lay typically 10% from the measured ones, and within 25% four times in five, though small ones can be far off."}, "notes": ["The gradients are for atoms at rest. Vzz is the tensor's principal value of largest size. A coupling is the size of eQVzz/h, for the isotope's tabulated quadrupole moment Q (Stone, IAEA, INDC(NDS)-0833, 2021). A site's number counts its element's sites in the structure's order."], "caution": "Some of these results are doubtful; see the notes after them.", "values": {"sites": {"Mg1": {"Vzz_1e21_V_per_m2": 0.0}, "Mg2": {"Vzz_1e21_V_per_m2": 0.36, "asymmetry": 0.0, "isotope": "25Mg", "quadrupole_coupling_size_MHz": 1.73, "highest_NQR_line_MHz": 0.518}, "Zn1": {"Vzz_1e21_V_per_m2": 1.74, "asymmetry": 0.5, "Vzz_axis": "along ⟨110⟩", "isotope": "67Zn", "quadrupole_coupling_size_MHz": 5.14, "highest_NQR_line_MHz": 1.48}, "Zn2": {"Vzz_1e21_V_per_m2": -2.32, "asymmetry": 0.05, "Vzz_axis": "at 14° to its shortest bond (to Zn)", "isotope": "67Zn", "quadrupole_coupling_size_MHz": 6.84, "highest_NQR_line_MHz": 2.05}}}, "structure": {"cell": {"a": 9.59}, "sites": [["Mg", "2a", 0, 0, 0], ["Mg", "8c", 0.1866, 0.1866, 0.1866], ["Zn", "24g", 0.092, 0.092, 0.7167], ["Zn", "24g", 0.1407, 0.1407, 0.4635]], "relaxed_in": "r²SCAN", "starting_structure": "a calculated one from the Alexandria database"}, "ground_state": {"method": "r²SCAN", "program": "dft", "energy_above_hull_meV_per_atom": 37, "magnetic_order": "none"}, "notes_on_the_results": {"notes": ["At Zn1, a coarser mesh of k-points changes the gradient by 10%.", "At Mg2, a coarser mesh of k-points may change the gradient by up to a quarter, or by 0.04 × 10²¹ V/m² where it is small."]}, "run_times": {"this_property": ["r²SCAN single point with electric field gradients (29 atoms, 7×7×7 k-mesh): 31 s on 16 vCPUs (Intel Xeon).", "r²SCAN single point with electric field gradients (29 atoms, 5×5×5 k-mesh): 50 s on 4 vCPUs (Intel Xeon).", "Together these used 12 vCPU-minutes."]}}